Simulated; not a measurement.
{"formula": "CaSiO3", "space_group": "P-1", "property": "surface energy and band edges", "of": {"face": "(0 0 1)", "termination": "O, with Ca at 0.51 Å and SiO at 1.32 Å beneath it as cut"}, "method": {"name": "r²SCAN on a slab, with HSE06 for the band edges that are marked so", "program": "dft", "known_error": "In our tests on ten faces, ionisation energies were on average 0.4 eV off in HSE06 and 0.8 in r²SCAN, and up to 1.1 and 1.7 too low (MgO), and seven faces' affinities 0.3 and 0.4 eV off on average, and up to 0.9 and 1.2; the surface energy is untested."}, "notes": ["The band edges are the crystal's own, and leave out the face's states in the gap.", "The cut isn't flat, but goes round some atoms.", "The cut breaks 19.3 Ca–O (2.42 to 2.60 Å) bonds per nm², for the two new faces together.", "The slab is bare and stoichiometric. A learned potential (PET-OMat) chose its cut and starting positions, from which r²SCAN relaxed it, with its middle held. A reconstruction may have been missed.", "The remaining notes are on the crystal's structure and ground state.", "The gap in r²SCAN is typically 20 to 30% too narrow, by our tests."], "caution": "Some of these results are doubtful; see the notes after them.", "values": {"surface_energy_J_per_m2": 0.79, "ionisation_energy_eV": 6.52, "electron_affinity_eV": 0.95, "ionisation_energy_hse06_eV": 7.3, "electron_affinity_hse06_eV": 0.64, "gap_at_face_eV": 4.88, "filled_surface_states_above_valence_top_eV": 0.43, "empty_surface_states_below_conduction_bottom_eV": 0.26, "tensile_surface_stress_averaged_over_directions_N_per_m": 0.5, "outer_atoms_move_out_from_slab_middle_A": {"O": -0.15}}, "structure": {"cell": {"a": 7.075, "b": 7.32, "c": 7.925, "alpha": 103.42, "beta": 95.33, "gamma": 90.05}, "sites": [["Ca", "2i", 0.0289, 0.2509, 0.0054], ["Ca", "2i", 0.2602, 0.9235, 0.6996], ["Ca", "2i", 0.2633, 0.4293, 0.7039], ["Si", "2i", 0.2302, 0.5462, 0.3152], ["Si", "2i", 0.2308, 0.1119, 0.3149], ["Si", "2i", 0.4434, 0.7763, 0.103], ["O", "2i", 0.0346, 0.5634, 0.1983], ["O", "2i", 0.0357, 0.036, 0.1963], ["O", "2i", 0.2348, 0.1266, 0.5183], ["O", "2i", 0.2358, 0.6328, 0.5199], ["O", "2i", 0.2724, 0.3208, 0.2801], ["O", "2i", 0.2998, 0.731, 0.9288], ["O", "2i", 0.3298, 0.2267, 0.9021], ["O", "2i", 0.4063, 0.6293, 0.2296], ["O", "2i", 0.4075, 0.9877, 0.2273]], "relaxed_in": "r²SCAN", "starting_structure": "a measured one from the Crystallography Open Database", "slab": {"atoms": 90, "thickness_A": 23.0, "surface_cell": {"a": 7.08, "b": 7.32, "gamma": 90.1}}}, "ground_state": {"method": "r²SCAN", "program": "dft", "energy_above_hull_meV_per_atom": 0, "magnetic_order": "none"}, "notes_on_the_results": {"notes": ["The lowest of the face's empty states lies only 1.21 eV under the vacuum level, and so may reach well outside the face."]}, "run_times": {"this_property": ["The learned potential PET-OMat, first guess at the structure, which DFT may not use (30 atoms): 16 s on 4 vCPUs (AMD EPYC).", "The learned potential PET-OMat, screening and relaxations of candidate slabs, 4 runs: from 6.2 min (at most 128 atoms, 1 face) to 24 min (at most 128 atoms, 13 faces) on 16 vCPUs (AMD EPYC), summing to 44 min.", "r²SCAN relaxation in a fixed cell, 6 runs (cell with vacuum): from 21 s (60 atoms, 9 k-points, 6 steps) to 44 s (90 atoms, 9 k-points, 7 steps) on 16 vCPUs, summing to 3.0 min.", "r²SCAN single point, 12 runs: from 7 s (30 atoms, 36 k-points) to 35 s (90 atoms, 6 k-points, cell with vacuum) on 16 vCPUs (AMD EPYC), summing to 3.4 min.", "r²SCAN single point with band energies, 4 runs: from 6 s (30 atoms, 3×3×3 k-mesh, bands at 1 k-point) to 71 s (90 atoms, 9 k-points, bands at 20 k-points, cell with vacuum) on 16 vCPUs, summing to 3.6 min.", "r²SCAN single point with band energies (30 atoms, 18 k-points, bands at 1 k-point): 10 s on 4 vCPUs (AMD EPYC).", "HSE06 single point with band energies (30 atoms, 18 k-points, bands at 1 k-point): 25 s on 16 vCPUs (AMD EPYC).", "HSE06 single point, 3 runs (60 atoms, 4 k-points, cell with vacuum): 14 to 18 min each on 16 vCPUs (AMD EPYC), summing to 48 min.", "Together these used 27 vCPU-hours.", "These runs were for 3 cuts of its faces together."]}}